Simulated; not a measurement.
{"formula": "Mn2Ge", "space_group": "P6_3/mmc", "property": "surface energy and work function", "of": {"face": "(1 0 -1 0)", "terminations": ["half a plane of MnGe, with MnGe at 1.27 Å and 2 Mn at 2.50 Å beneath it as cut", "half a plane of MnGe, with 2 Mn at 1.28 Å beneath it as cut"]}, "method": {"name": "r²SCAN on a slab", "program": "dft", "known_error": "In our r²SCAN tests on four faces of Fe and Ni, work functions were 0.25 to 1.0 eV too low, and Fe's mean surface energy matched measurement; other magnets' are untested."}, "notes": ["The slab was started in the crystal's magnetic order, and no other was tried at the face.", "The surface stress is rough: in our test on one face of a metal, it went from 0.8 to 1.9 N/m with the mesh and the thickness.", "The moments are sizes, for each element's outermost atoms, however deep those lie. Each is within a sphere whose radius is about 0.4 of its atom's shortest bond, so a change in that bond at the face changes the value by that alone.", "The cut leaves half of one plane on each side, and a face that ends in a whole plane can have very different values.", "The cut breaks 34.9 Mn–Ge (2.49 to 2.90 Å) and 21.8 Mn–Mn (2.83 to 2.85 Å) bonds per nm², for the two new faces together.", "The slab's two sides differ, so its energy and stress are their means, and any pair of numbers is in the order of the terminations.", "The slab is bare and stoichiometric. A learned potential (PET-OMat) chose its cut and starting positions, from which r²SCAN relaxed it, with its middle held. A reconstruction may have been missed, and no other thickness was tried.", "The remaining notes are on the crystal's structure and ground state.", "A real form can lie above another if it is made at high pressure or temperature. DFT can also misrank two forms, as r²SCAN puts rutile above anatase, and hcp Co above bcc.", "A non-collinear magnetic order, of which none was calculated, may be lower.", "r²SCAN can give a metal moments that are too large, or that the real one lacks, and can choose the wrong order.", "r²SCAN's large moments on Mn made several metals' volumes over 5% too large in our tests."], "caution": "The crystal's structure or ground state is in some doubt; see the notes after the results.", "values": {"mean_surface_energy_J_per_m2": 1.32, "work_function_eV": [4.11, 4.38], "mean_tensile_surface_stress_averaged_over_directions_N_per_m": 1.6, "outer_atoms_move_out_from_slab_middle_A": [{"Mn": -0.16, "Ge": -0.17}, {"Mn": 0.01, "Ge": -0.02}], "moment_within_spheres_of_topmost_atoms_μB": [{"Mn": 3.93}, {"Mn": 4.05}], "their_moment_within_spheres_in_the_crystal_μB": [{"Mn": 3.44}, {"Mn": 3.44}]}, "structure": {"cell": {"a": 4.325, "c": 5.344}, "sites": [["Mn", "2a", 0, 0, 0], ["Mn", "2c", "1/3", "2/3", 0.25], ["Ge", "2d", "1/3", "2/3", 0.75]], "relaxed_in": "r²SCAN", "starting_structure": "a calculated one from the Materials Project", "slab": {"atoms": 48, "thickness_A": 15.1, "surface_cell": {"a": 5.34, "b": 8.59, "gamma": 90.0}}}, "ground_state": {"method": "r²SCAN", "program": "dft", "energy_above_hull_meV_per_atom": 29, "magnetic_order": "antiferromagnetic"}, "notes_on_the_results": {"notes": ["Another cut of this face gives 1.26 J/m², as the mean of its two sides.", "Another cut of this face gives 1.21 J/m², as the mean of its two sides.", "The remaining notes are on the crystal's structure and ground state.", "Another structure of this formula, one built by analogy with a form of Ni₂Ge, in space group Pnma, lies 15 meV per atom below the crystal.", "In its magnetic order, a distortion strains the crystal by up to 0.7% and shifts atoms by up to 0.04 Å, which is averaged out in the structure that is given."]}, "run_times": {"this_property": ["The learned potential PET-OMat, first guess at the structure, which DFT may not use (12 atoms): 9 s on 4 vCPUs (Intel Xeon).", "The learned potential PET-OMat, screening and relaxations of candidate slabs, 3 runs (at most 96 atoms): from 35 s (1 face) to 4.0 min (13 faces) on 16 vCPUs (Intel Xeon), summing to 5.8 min.", "r²SCAN relaxation in a fixed cell, 6 runs (spin-polarised, cell with vacuum): from 3.2 min (24 atoms, 45 k-points, 4 steps) to 28 min (48 atoms, 27 k-points, 7 steps) on 16 vCPUs (AMD EPYC), summing to 88 min.", "r²SCAN single point, 11 runs (spin-polarised): from 47 s (12 atoms, 1,408 k-points) to 25 min (48 atoms, 52 k-points, cell with vacuum) on 16 vCPUs, summing to 1.7 h.", "Together these used 52 vCPU-hours.", "These runs were for 6 cuts of its faces together."]}}